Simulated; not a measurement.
{"material": "amorphous SiO₂/largely crystalline HfO₂ with an oxide layer of 75% Mo and 25% Te", "family": "dipole layers between amorphous silica and largely crystalline hafnia", "design": {"dopant": "Te", "codopant": "Mo", "share": 75}, "added_cations_1e14_per_cm2": {"Mo": 5.44, "Te": 1.81}, "method": "Learned potentials made this structure. NEP89 quenched the two films, and PET-MAD relaxed them, and then, with every mass set to 25 u, melted the middle of the stack at 5000 K, held it at 3200 K for 4.5 ps, cooled it to 1400 K in 9 ps and then to 100 K, and relaxed it. r²SCAN at 500 eV (PAW, Γ point, dipole correction) then relaxed it for up to 12 steps, towards 0.12 eV/Å. Atoms tagged 0 stayed where the potentials put them, and those tagged 2 moved as one body. The undoped stacks' and crystalline oxides' values were calculated beforehand in the DFT code, with the same PAW files. A threshold shift is the vacuum step of a blank, which is the same stack with a layer of HfO₂, less this stack's.", "check_against_measurements": "This method missed its check: for six elements, differences between mean shifts were 0.32 V off, where 0.25 was allowed and predicting no change gives 0.44. That supports a large change's direction, and not its size. The other quantities are unchecked. No measured shift was compared for Mo. No measured shift was compared for Te.", "limits": "There is no silicon channel, gate metal or fixed charge, and the layer was put at the interface by hand. The potentials have no explicit long-range electrostatics. PET-MAD's energies favour large dipoles more than r²SCAN's do, so it probably exaggerates differences between layers. The slab's free faces can set its gap. The melt's height is fixed by an assumed volume for each oxide, which the added thickness mostly repeats.", "note": "This is one small glass. Its step scatters from glass to glass by 0.6 to 1.2 V, depending on the layer, so only the mean of many is a prediction. A state's shares are as the DFT code divides it among the atoms, and another division would give other shares.", "zero_of_the_shifts": "The blank only adds HfO₂ to HfO₂, which should shift nothing, yet its vacuum step lies 0.26 ± 0.05 V from that of the stack with no layer, for an unknown cause. So the zero of these shifts is unsure by about that much, and those from the blank were mostly more negative than the measured ones.", "threshold_shift_of_all_cells_V": {"mean": -0.479, "standard_error": 0.072, "cells": 123, "mean_from_the_stack_with_no_layer": -0.195}, "r2SCAN": {"vacuum_step_hafnia_less_silica_eV": -0.827, "slab_gap_eV": 2.734, "highest_filled_state_shares": {"O": 0.93, "Si": 0.0, "Hf": 0.04, "Mo": 0.02, "Te": 0.01}, "lowest_empty_state_shares": {"O": 0.4, "Si": 0.02, "Hf": 0.0, "Mo": 0.57, "Te": 0.0}, "threshold_shift_V": -0.124, "largest_force_left_eV_per_angstrom": 0.106, "dopants": {"Mo": {"effective_coordination_number": 3.9, "oxygen_bond_angstrom": 1.784, "share_of_its_oxygens_on_Si": 0.12, "share_of_its_oxygens_on_Hf": 0.58}, "Te": {"effective_coordination_number": 3.08, "oxygen_bond_angstrom": 1.917, "share_of_its_oxygens_on_Si": 0.17, "share_of_its_oxygens_on_Hf": 0.67}}, "Si_O_Si_bridges": 46, "oxygens_on_one_Si": 4, "O_O_bonds": 0}, "structure_from_the_learned_potentials": {"cell_angstrom": [10.5, 10.5, 31.0], "elements": "O O O O Si O O Si O O O Si O O Si O O Si O O O O O O O O O O Si O Si O Si O O Si O Si O O O O Si O Si O O Si O O Si Si Si O O Si O O O O O Si Si O Si Si O Si Si Si O O O O O O O O O O Hf Hf Hf Hf Hf O Hf O O Hf Hf O O O O O O O O Hf O O O Hf Hf O Hf O O Hf Hf O Hf O O Hf O O O O O O Hf O O Hf Hf Hf O O Hf Hf Hf O Hf O O O O O O O O O O Mo O O O O O O Mo O Mo Mo Mo O O O Te O O O O O O Te Mo O O O O O", "tags": "010000101011000010001100101101100111011101101010101010001111111000110110212121212221211122121222221122121221111222212111122112112111222211111221111111111111111111111111111111", "positions_angstrom": [[1.927, 1.31, 7.797], [7.807, 6.991, 9.668], [3.949, 4.829, 6.026], [0.362, 1.265, 5.676], [1.901, 1.433, 6.164], [4.692, 8.739, 5.542], [3.542, 6.585, 12.03], [2.369, 4.428, 6.156], [4.842, 2.497, 13.521], [0.579, 6.617, 7.6], [9.638, 3.596, 11.743], [2.685, 5.207, 11.605], [9.398, 4.539, 7.377], [5.057, 4.369, 8.226], [8.849, 8.543, 6.221], [2.846, 0.21, 5.65], [1.219, 9.677, 12.071], [0.757, 1.27, 8.913], [10.086, 7.746, 5.5], [2.122, 8.178, 6.021], [6.634, 7.007, 12.098], [8.918, 5.938, 11.707], [7.41, 8.107, 5.588], [7.438, 3.297, 8.602], [5.495, 2.634, 10.173], [5.612, 6.641, 6.835], [5.815, 8.781, 14.105], [4.724, 7.928, 9.749], [5.364, 5.053, 6.796], [8.852, 1.136, 10.978], [3.494, 2.226, 12.648], [6.166, 9.104, 7.66], [8.04, 3.655, 7.125], [0.078, 1.438, 12.775], [10.446, 5.09, 9.681], [8.714, 8.296, 9.386], [9.86, 1.13, 8.109], [1.169, 0.345, 13.205], [3.838, 1.22, 11.431], [0.625, 2.272, 10.172], [2.357, 2.89, 5.602], [7.829, 9.536, 9.963], [7.477, 6.148, 10.984], [6.804, 4.389, 6.314], [10.058, 2.099, 11.418], [1.598, 4.3, 7.611], [6.067, 4.721, 18.241], [5.981, 8.136, 6.352], [6.418, 0.578, 11.646], [1.528, 5.65, 5.401], [5.25, 1.143, 10.681], [9.491, 1.085, 6.522], [6.12, 3.847, 9.361], [8.904, 10.156, 6.07], [3.611, 9.394, 7.848], [0.962, 7.053, 6.082], [8.12, 8.374, 19.729], [10.094, 8.313, 10.261], [6.561, 4.92, 10.504], [1.04, 10.329, 9.572], [3.016, 3.691, 12.083], [7.852, 10.426, 11.316], [3.468, 7.133, 10.448], [8.875, 8.168, 7.796], [4.966, 9.235, 8.739], [0.256, 5.11, 8.115], [3.016, 5.584, 10.0], [10.195, 5.036, 11.276], [3.306, 9.262, 6.248], [1.0, 9.096, 10.567], [5.153, 0.122, 9.473], [8.444, 2.309, 6.302], [2.627, 6.615, 25.537], [2.591, 0.179, 22.069], [2.622, 1.365, 25.54], [3.435, 6.119, 17.352], [6.124, 9.055, 25.596], [6.095, 1.715, 16.013], [4.372, 1.405, 23.586], [6.153, 8.01, 21.467], [9.625, 5.244, 24.066], [4.375, 2.658, 25.17], [0.876, 7.907, 25.167], [6.398, 4.32, 20.251], [7.873, 7.908, 25.167], [0.487, 8.383, 19.673], [0.711, 6.965, 21.459], [9.618, 0.668, 21.823], [7.874, 1.408, 23.585], [0.875, 2.657, 25.168], [1.0, 1.372, 21.47], [2.625, 9.055, 25.599], [4.127, 10.271, 15.623], [0.876, 4.129, 23.779], [0.871, 1.406, 23.584], [2.625, 3.806, 25.597], [9.623, 6.612, 25.538], [7.872, 6.657, 23.583], [6.048, 6.862, 16.882], [6.252, 9.424, 19.866], [6.123, 6.614, 25.537], [9.625, 3.803, 25.591], [2.463, 1.298, 13.486], [2.627, 10.494, 24.071], [7.816, 5.637, 16.593], [6.124, 1.365, 25.54], [6.124, 5.244, 24.066], [7.9, 7.151, 14.761], [9.674, 5.499, 21.866], [8.021, 7.028, 21.491], [4.317, 1.214, 21.508], [7.874, 9.38, 23.78], [6.125, 10.494, 24.07], [9.625, 9.052, 25.591], [6.125, 3.806, 25.594], [9.666, 4.379, 19.745], [4.372, 6.655, 23.58], [4.392, 5.294, 20.063], [9.646, 8.064, 21.881], [2.87, 2.624, 21.428], [6.131, 5.472, 21.922], [4.374, 4.128, 23.78], [4.374, 7.906, 25.168], [8.186, 3.204, 20.543], [0.526, 3.174, 20.728], [7.875, 2.658, 25.168], [7.753, 1.424, 21.378], [2.254, 2.44, 17.299], [4.375, 9.378, 23.781], [2.621, 5.652, 21.946], [2.348, 4.258, 20.39], [4.452, 6.821, 21.421], [9.626, 10.493, 24.068], [0.878, 9.38, 23.781], [2.625, 5.243, 24.067], [7.874, 4.13, 23.778], [6.125, 0.169, 21.952], [4.431, 5.099, 14.27], [1.165, 3.196, 15.713], [1.689, 0.474, 16.95], [0.337, 3.063, 18.101], [9.625, 1.361, 25.54], [0.874, 6.654, 23.583], [0.569, 8.434, 17.044], [4.874, 7.645, 19.333], [5.052, 3.697, 14.962], [2.657, 8.046, 21.02], [8.205, 9.444, 12.608], [7.403, 0.491, 19.747], [1.517, 0.367, 19.778], [4.255, 10.167, 20.121], [5.984, 9.715, 17.83], [9.994, 3.426, 16.388], [2.203, 8.098, 10.249], [9.537, 8.538, 18.416], [5.153, 0.497, 16.823], [4.932, 6.245, 18.113], [8.812, 4.382, 17.842], [9.144, 10.053, 17.844], [2.899, 3.633, 18.683], [2.491, 9.283, 19.496], [9.358, 4.896, 15.481], [3.804, 3.275, 16.13], [1.102, 5.429, 11.963], [7.964, 5.683, 19.971], [5.75, 2.589, 21.016], [0.823, 5.635, 19.86], [1.814, 9.375, 16.008], [7.196, 8.091, 13.486], [4.01, 1.318, 17.91], [8.835, 7.186, 17.46], [0.733, 10.077, 14.563], [9.101, 2.088, 15.916], [6.644, 4.34, 15.504]]}, "structure_after_r2SCAN": {"cell_angstrom": [10.5, 10.5, 31.0], "elements": "O O O O Si O O Si O O O Si O O Si O O Si O O O O O O O O O O Si O Si O Si O O Si O Si O O O O Si O Si O O Si O O Si Si Si O O Si O O O O O Si Si O Si Si O Si Si Si O O O O O O O O O O Hf Hf Hf Hf Hf O Hf O O Hf Hf O O O O O O O O Hf O O O Hf Hf O Hf O O Hf Hf O Hf O O Hf O O O O O O Hf O O Hf Hf Hf O O Hf Hf Hf O Hf O O O O O O O O O O Mo O O O O O O Mo O Mo Mo Mo O O O Te O O O O O O Te Mo O O O O O", "tags": "010000101011000010001100101101100111011101101010101010001111111000110110212121212221211122121222221122121221111222212111122112112111222211111221111111111111111111111111111111", "positions_angstrom": [[1.927, 1.31, 7.797], [7.785, 7.031, 9.692], [3.949, 4.829, 6.026], [0.362, 1.265, 5.676], [1.901, 1.433, 6.164], [4.692, 8.739, 5.542], [3.521, 6.61, 12.042], [2.369, 4.428, 6.156], [4.782, 2.701, 13.787], [0.579, 6.617, 7.6], [9.547, 3.63, 11.635], [2.671, 5.23, 11.63], [9.398, 4.539, 7.377], [5.057, 4.369, 8.226], [8.849, 8.543, 6.221], [2.846, 0.21, 5.65], [1.143, 9.785, 12.13], [0.757, 1.27, 8.913], [10.086, 7.746, 5.5], [2.122, 8.178, 6.021], [6.612, 7.003, 12.128], [8.914, 5.985, 11.708], [7.41, 8.107, 5.588], [7.438, 3.297, 8.602], [5.458, 2.633, 10.122], [5.612, 6.641, 6.835], [5.694, 8.96, 13.908], [4.697, 7.912, 9.728], [5.364, 5.053, 6.796], [8.968, 1.097, 10.938], [3.55, 2.324, 12.81], [6.166, 9.104, 7.66], [8.04, 3.655, 7.125], [0.129, 1.621, 12.771], [10.443, 5.144, 9.674], [8.707, 8.321, 9.387], [9.86, 1.13, 8.109], [1.143, 0.476, 13.256], [3.948, 1.289, 11.627], [0.653, 2.324, 10.132], [2.357, 2.89, 5.602], [7.813, 9.582, 9.903], [7.46, 6.172, 11.004], [6.804, 4.389, 6.314], [10.084, 2.159, 11.374], [1.598, 4.3, 7.611], [6.332, 5.516, 18.438], [5.981, 8.136, 6.352], [6.502, 0.683, 11.614], [1.528, 5.65, 5.401], [5.252, 1.171, 10.72], [9.491, 1.085, 6.522], [6.121, 3.853, 9.361], [8.904, 10.156, 6.07], [3.611, 9.394, 7.848], [0.962, 7.053, 6.082], [8.341, 9.003, 19.925], [10.076, 8.367, 10.282], [6.57, 4.926, 10.503], [1.053, 10.354, 9.599], [3.04, 3.733, 12.123], [7.889, 10.463, 11.26], [3.438, 7.159, 10.47], [8.875, 8.168, 7.796], [4.966, 9.235, 8.739], [0.256, 5.11, 8.115], [2.963, 5.62, 10.015], [10.173, 5.07, 11.263], [3.306, 9.262, 6.248], [0.974, 9.154, 10.635], [5.081, 0.082, 9.568], [8.444, 2.309, 6.302], [2.9, 7.372, 25.755], [2.857, 0.908, 22.274], [2.896, 2.122, 25.758], [3.492, 6.776, 17.732], [6.398, 9.812, 25.814], [6.065, 2.251, 16.17], [4.645, 2.162, 23.804], [6.402, 8.711, 21.704], [9.899, 6.0, 24.283], [4.649, 3.415, 25.388], [1.15, 8.664, 25.385], [6.68, 5.037, 20.448], [8.147, 8.665, 25.385], [0.662, 9.006, 19.79], [0.968, 7.667, 21.638], [9.896, 1.392, 22.07], [8.148, 2.164, 23.803], [1.149, 3.414, 25.386], [1.261, 2.093, 21.694], [2.899, 9.812, 25.817], [4.443, 10.474, 15.875], [1.15, 4.886, 23.997], [1.144, 2.163, 23.802], [2.899, 4.563, 25.815], [9.897, 7.369, 25.756], [8.146, 7.414, 23.801], [6.048, 7.54, 16.992], [6.55, 10.131, 20.138], [6.397, 7.371, 25.755], [9.899, 4.56, 25.809], [2.472, 1.369, 13.579], [2.901, 11.25, 24.288], [7.783, 6.188, 16.824], [6.398, 2.122, 25.758], [6.398, 6.001, 24.284], [7.813, 7.476, 14.832], [9.947, 6.233, 22.102], [8.298, 7.73, 21.703], [4.58, 1.957, 21.732], [8.148, 10.137, 23.998], [6.398, 11.251, 24.288], [9.899, 9.809, 25.809], [6.399, 4.562, 25.812], [9.93, 5.022, 19.915], [4.646, 7.412, 23.798], [4.62, 5.96, 20.247], [9.916, 8.78, 22.066], [3.135, 3.364, 21.699], [6.37, 6.172, 22.113], [4.648, 4.885, 23.998], [4.648, 8.663, 25.385], [8.447, 3.906, 20.768], [0.793, 3.881, 20.965], [8.149, 3.415, 25.386], [8.033, 2.138, 21.603], [2.24, 2.92, 17.56], [4.648, 10.135, 23.999], [2.884, 6.392, 22.143], [2.619, 4.94, 20.576], [4.701, 7.509, 21.63], [9.9, 11.25, 24.286], [1.152, 10.137, 23.999], [2.899, 6.0, 24.285], [8.148, 4.887, 23.996], [6.385, 0.903, 22.16], [4.3, 5.31, 14.269], [1.125, 3.67, 15.99], [1.641, 0.98, 16.956], [0.388, 3.657, 18.384], [9.899, 2.118, 25.758], [1.148, 7.411, 23.801], [0.695, 8.83, 17.151], [5.082, 8.346, 19.568], [5.004, 4.058, 15.148], [2.886, 8.798, 21.218], [8.211, 9.47, 12.54], [7.775, 1.134, 20.006], [1.772, 1.091, 19.958], [4.508, 10.881, 20.338], [6.253, 10.4, 18.118], [9.957, 3.955, 16.656], [2.191, 8.163, 10.353], [9.711, 9.076, 18.549], [5.26, 0.956, 17.025], [5.059, 6.969, 18.335], [8.906, 4.998, 18.071], [9.382, 10.605, 17.986], [3.027, 4.074, 18.922], [2.788, 10.027, 19.703], [9.236, 5.323, 15.668], [3.767, 3.745, 16.359], [1.076, 5.405, 11.982], [8.26, 6.361, 20.201], [6.013, 3.287, 21.159], [1.078, 6.294, 20.053], [1.839, 9.846, 16.111], [7.112, 8.222, 13.441], [3.947, 1.66, 18.019], [8.844, 7.778, 17.591], [0.656, 10.28, 14.636], [9.051, 2.587, 16.322], [6.479, 4.905, 15.746]]}, "run_times": ["melt and quench of 2 cells with the learned potential PET-MAD, 64 runs (174 atoms): 2,649 to 7,517 s each on 4 vCPUs (AMD EPYC, Intel Xeon).", "r²SCAN relaxation, 128 runs (174 atoms): 119 to 996 s each on 16 vCPUs (AMD EPYC, Intel Xeon).", "HSE06 single point, 4 runs (174 atoms): 611 to 1,104 s each on 16 vCPUs (AMD EPYC, Intel Xeon)."]}